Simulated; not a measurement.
{"formula": "Ba2MgIr4Ge4", "space_group": "Cmcm", "property": "orbital make-up of the electronic states", "method": {"name": "r²SCAN, with Löwdin's projections of the states", "program": "our DFT code", "known_error": "In our tests on 61 crystals, our DFT code and VASP agreed within 0.05 eV on a centre and 1 point on a share nine times in ten, but another choice of orbitals often changes a share by 10 to 60% of itself, and typically moves a centre by 0.1 eV, or by 0.3 for an early metal's d and 0.7 for a metal's p."}, "notes": ["Our DFT code projects the states on free atoms' orbitals, made orthogonal by Löwdin's method, and our own script averages over energy, so counts and shares are approximate.", "A shell's centre is the mean energy of the middle 80% of its filled states, over all its element's atoms, and its marks are the means around their 10% and 90% points. Its count includes its share of the bonds, so a formally empty shell has one too.", "Energies are from the Fermi level, and states are counted down to −12 eV, or −17 for Ba 5p, Ge 4s and Ge 4p. A shell may have gaps between its marks, so its centre is a mean and needn't be a level. Weight in a distant band can pull a mark far out, and the centre too.", "Densities of states are of both spins, and are converged to about 5%, except beside narrow peaks and in dips. Those at the Fermi level are averaged over about 0.1 eV, so beside a steep edge they take in its tail.", "The rest of the states lies in shells that aren't named, such as most elements' outer s, or in no orbital, as between the atoms. Most metals' empty p shells aren't projected on, so their neighbours' counts and shares take in part of that weight.", "The empty d shell of Ba is projected on for the shares, and not for the counts.", "The d shell of Ba is wide enough to take in part of the neighbours' states, so its weight at the Fermi level can be too high.", "These states are calculated without spin–orbit coupling, which would split Ba 5p and Ir 5d."], "values": {"filled_shells": {"Ba 5p": {"electrons_per_atom": 6.0, "centre_eV": -13.37, "lower_mark_eV": -13.9, "upper_mark_eV": -12.4}, "Ir 5d": {"electrons_per_atom": 8.2, "centre_eV": -2.76, "lower_mark_eV": -5.3, "upper_mark_eV": -1.0}, "Ge 4s": {"electrons_per_atom": 1.5, "centre_eV": -8.93, "lower_mark_eV": -10.6, "upper_mark_eV": -3.4}, "Ge 4p": {"electrons_per_atom": 3.0, "centre_eV": -3.41, "lower_mark_eV": -6.4, "upper_mark_eV": -0.8}}, "states_at_the_fermi_level_per_eV_per_atom": 0.4, "mean_states_per_eV_per_atom_in_ranges_from_the_fermi_level": {"−1.5 to 0 eV": 0.63, "−0.3 to 0 eV": 0.57, "0 to 0.3 eV": 0.29, "0 to 1.5 eV": 0.27}, "shares_at_the_fermi_level_percent": {"Ir 5d": 39, "Ge 4p": 26, "Ba 5d": 19, "Ge 4s": 4, "the rest": 13}, "states_at_the_fermi_level_per_eV_per_atom_of_its_element": {"Ba 5d": 0.42, "Ir 5d": 0.43, "Ge 4s": 0.045, "Ge 4p": 0.29}}, "structure": {"cell": {"a": 11.129, "b": 7.135, "c": 11.596}, "sites": [["Ba", "8e", 0.2048, 0, 0], ["Mg", "4c", 0, 0.0183, 0.25], ["Ir", "8f", 0, 0.3223, 0.6299], ["Ir", "8g", 0.1274, 0.3676, 0.25], ["Ge", "8f", 0, 0.3345, 0.0772], ["Ge", "8g", 0.1854, 0.7063, 0.25]], "relaxed_in": "r²SCAN", "starting_structure": "a calculated one from the Materials Project"}, "ground_state": {"method": "r²SCAN", "program": "our DFT code", "energy_above_hull_meV_per_atom": 0, "magnetic_order": "none"}, "notes_on_the_results": {"notes": ["Within 1.5 eV of the Fermi level the density of states, per eV and atom and averaged over about 0.1 eV, is highest (1.29) at the lower end of that range. Within 1.5 eV of the Fermi level it is lowest (0.025) at +0.75 eV."]}, "run_times": {"this_property": ["Our DFT code, r²SCAN single point with density of states, 2 runs (22 atoms, 108 k-points, 726-point k-mesh for the density of states): 73 s to 1.7 min each on 16 vCPUs (AMD EPYC).", "Of these, the runs added for the analysis of the shells (methods run: r²SCAN) used 27 vCPU-minutes.", "Of these, the runs added for the analysis of the Fermi level (methods run: r²SCAN) used 19 vCPU-minutes.", "A calculation may also rest on runs that weren't added for it."]}}